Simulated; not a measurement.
{"formula": "Fe3Si4", "space_group": "C2/m", "property": "Bader charges", "method": {"name": "r²SCAN, with Bader's analysis of the density", "program": "our DFT code", "known_error": "In our tests on over 100 crystals, our DFT code's and VASP's mean charges of an element differed by 0.01 e in the median, and by about 0.3 e at most, in perchlorates, where our DFT code's match a calculation with all the electrons."}, "notes": ["A Bader charge is not an oxidation state: in a salt it's usually smaller, and in an alloy it also counts how the atoms share the space.", "Our own script averages the atoms' charges, and gives any maximum of the density on a bond between two like atoms of a non-metal or metalloid to those atoms.", "Electrons between the atoms, as in an electride, count as an atom's unless the density has a maximum there.", "The remaining notes are on the crystal's structure and ground state.", "r²SCAN puts the magnetic metals Cr, Fe and Co too low in energy beside many of their compounds, so one that has been made can seem unstable, most of all where that element is among its competing phases.", "r²SCAN can give a metal moments that are too large, or that the real one lacks, and can choose the wrong order."], "values": {"mean_charges_e": {"Fe": -0.11, "Si": 0.09}, "mean_basin_volumes_Å3": {"Fe": 11.4, "Si": 14.4}}, "structure": {"cell": {"a": 11.083, "b": 3.631, "c": 4.749, "beta": 105.84}, "sites": [["Fe", "2a", 0, 0, 0], ["Fe", "4i", 0.2102, 0, 0.3431], ["Si", "4i", 0.1808, 0, 0.8339], ["Si", "4i", 0.4367, 0, 0.6649]], "relaxed_in": "r²SCAN", "starting_structure": "a guess, made by putting other elements into a known structure and scaling its cell"}, "ground_state": {"method": "r²SCAN", "program": "our DFT code", "energy_above_hull_meV_per_atom": 200, "magnetic_order": "antiferromagnetic"}, "run_times": {"this_property": ["Our DFT code, r²SCAN single point with Bader charges (14 atoms, 525 k-points, spin-polarised): 32 s on 16 vCPUs (AMD EPYC)."]}}